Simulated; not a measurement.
{"formula": "Ca8Pd5Au", "space_group": "I-4", "property": "relaxed structure and formation energy", "method": {"name": "r²SCAN", "program": "dft", "known_error": "On alloys and other crystals with few anions or none in our tests, it missed measured formation enthalpies by 0.05 eV per atom and volumes by 1.5% on average. Its competing phases and elements may have used any of our builds. Put on one zero, their energies agreed within 0.13 meV per atom in nine of ten, but about one magnetic run in fifty ended in another state."}, "notes": ["A learned potential took the relaxation's first steps, and DFT finished it. No distortion of lower symmetry was looked for, except any that an order of spins or orbitals brings, so the crystal may be unstable against one.", "The values with spin–orbit coupling rest on a further run, with no atom moved. All the others leave it out.", "The hull is built from a list of measured and predicted phases of these elements, in the same method. Most of those were relaxed by a learned potential and then loosely by DFT, which in a few left the potential's cell as it was.", "In our tests the cohesive energies of 22 transition metals missed by 0.4 eV per atom on average, and a compound carries its elements' errors in proportion.", "The states at the Fermi level are averaged over about 0.1 eV.", "A label such as Ca1 counts that element's sites, in the structure's order.", "The formation energy is relative to fcc Ca, fcc Pd (ferromagnetic in r²SCAN, unlike the real metal; the moments lower that metal by about 10 meV per Pd atom) and fcc Au.", "Our list of phases has no other structure of this formula, so none was compared."], "structure": {"cell": {"a": 8.892, "c": 8.841}, "sites": [["Ca", "8g", 0.0659, 0.3153, 0.9395], ["Ca", "8g", 0.0692, 0.1782, 0.3097], ["Pd", "2a", 0, 0, 0], ["Pd", "8g", 0.1277, 0.2488, 0.6245], ["Au", "2c", 0, 0.5, 0.25]], "relaxed_in": "r²SCAN", "before_relaxation": {"source": "a calculated one from the Alexandria database", "space_group": "I-4", "cell": {"a": 8.947, "c": 8.893}, "sites": [["Ca", "8g", 0.0674, 0.316, 0.9396], ["Ca", "8g", 0.0695, 0.1772, 0.3077], ["Pd", "2a", 0, 0, 0], ["Pd", "8g", 0.127, 0.249, 0.6233], ["Au", "2c", 0, 0.5, 0.25]]}}, "values": {"formation_energy_eV_per_atom": -0.602, "energy_above_hull_meV_per_atom": 66, "cohesive_energy_eV_per_atom": 3.5, "band_gap_eV": 0.0, "states_at_fermi_level_per_eV_per_atom": 0.42, "unenhanced_sommerfeld_coefficient_mJ_per_K2_per_mol_of_atoms": 0.98, "density_g_per_cm3": 4.99, "volume_Å3_per_atom": 24.96, "magnetic_order": "none", "formation_energy_with_spin_orbit_eV_per_atom": -0.596, "band_gap_with_spin_orbit_eV": 0.0, "states_at_fermi_level_with_spin_orbit_per_eV_per_atom": 0.43, "dimensions_of_bonding": 3, "is_polar": false, "nearest_neighbours_Å": {"Ca–Pd": 2.9, "Ca–Au": 2.97}, "neighbours": {"Ca1": "5 Pd at 2.90 to 3.28 Å, 1 Au at 3.25 Å and 3 Ca (1 at 3.44 and 2 at 3.49 Å)", "Ca2": "5 Pd at 2.90 to 3.22 Å, 1 Au at 2.97 Å and 3 Ca (1 at 3.40, 1 at 3.44 and 1 at 3.49 Å)", "Pd1": "8 Ca (4 at 2.91 and 4 at 3.22 Å)", "Pd2": "8 Ca at 2.90 to 3.28 Å", "Au": "8 Ca (4 at 2.97 and 4 at 3.25 Å)"}, "lowest_mixture_of_other_formulas": [{"formula": "Ca3Pd2", "space_group": "R-3", "share_of_atoms": 0.714, "formation_energy_eV_per_atom": -0.621, "structure_is_from": "the Materials Project"}, {"formula": "Ca2PdAu", "space_group": "P2_1/m", "share_of_atoms": 0.286, "formation_energy_eV_per_atom": -0.785, "structure_is_from": "Alexandria"}], "energy_above_that_mixture_meV_per_atom": 66}, "notes_on_the_results": {"notes": ["No lower state came from starting with parallel spins."]}, "run_times": {"relaxation_and_ground_state": ["The learned potential PET-MAD, first guess at the structure, which DFT may not use (14 atoms): 13 s on 4 vCPUs (AMD EPYC).", "r²SCAN single point, 2 runs (14 atoms): 16 s (96 k-points, light settings) and 21 s (3×3×3 k-mesh, spin-polarised) on 4 vCPUs.", "r²SCAN single point, 3 runs (14 atoms): from 11 s (96 k-points, spin-polarised, light settings) to 15 s (256 k-points) on 16 vCPUs (AMD EPYC), summing to 38 s.", "r²SCAN relaxation (14 atoms, 108 k-points, 4 steps): 16 s on 16 vCPUs (AMD EPYC).", "r²SCAN single point with band energies (14 atoms, 5×5×5 k-mesh, bands at 87 k-points): 21 s on 16 vCPUs (AMD EPYC).", "r²SCAN single point with density of states (14 atoms, 4×4×4 k-mesh, 8×8×8 k-mesh for the density of states): 18 s on 16 vCPUs (AMD EPYC).", "r²SCAN+SOC single point with density of states (14 atoms, 4×4×4 k-mesh, 8×8×8 k-mesh for the density of states): 63 s on 16 vCPUs (AMD EPYC).", "Together these used 45 vCPU-minutes."]}}